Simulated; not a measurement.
{"title": "Selective deposition: the packing of a layer of Si(nPr)Cl₃ [trichloro(propyl)silane] on methylated amorphous SiO₂ (a model of SiOCH), with 2.8 Si–CH₃ and 1.4 OH per nm²", "series": [{"series": "Selective deposition: a layer of Si(nPr)Cl₃ [trichloro(propyl)silane] on each surface", "what_changes": "the surface"}, {"series": "Selective deposition: a layer of each inhibitor on methylated amorphous SiO₂ (a model of SiOCH), with 2.8 Si–CH₃ and 1.4 OH per nm²", "what_changes": "the inhibitor"}], "layer": "a layer of SiC₃H₇Cl₂ from Si(nPr)Cl₃, held by Si–O bonds, in place of some of the face's H", "equation": "Si(nPr)Cl₃ + H* → SiC₃H₇Cl₂* + HCl", "notation": "A star marks what is bound to the surface.", "method": {"slab": "The slab was cut from a glass that the learned potential PET-MAD-S 1.6 quenched from the melt, and that r²SCAN+rVV10 relaxed to zero stress. Its lower part is held, and the cut bonds there are capped with H or OH. That potential chose which silanols to condense, and CH₃ then took the place of four of the six OH that were left. One OH lies in the open, and the other is sheltered, on a Si that also bears a CH₃. r²SCAN+rVV10 relaxed that, and found none of a learned potential's annealed forms lower. For this record DFT relaxed all but the 34 held atoms of the slab's 109 (Si₂₉C₄H₂₀O₅₆), in a periodic cell of 12.05 by 12.04 Å at 91° (1.45 nm²) that is 30 Å high.", "dft": "Plane-wave PAW DFT, with a cutoff of 540 eV (around which the plane waves fade out), the Γ point alone, Gaussian smearing of 0.01 eV and a dipole correction. Each gas is one molecule in a box, at the same cutoff. Structures were converged on r²SCAN+rVV10's own forces, nearly always to 0.04 eV/Å, and to 0.1 unless a doubt says otherwise, by our optimiser, in which a learned potential only chooses the next point. Each energy is then a single point with a search for lower electronic states, magnetic ones included. The values in HSE06-D3(BJ), optB88-vdW, rev-vdW-DF2 and ωB97M-V are such single points on r²SCAN+rVV10's structures, and not those methods' own minima or saddles.", "form": "Its form is the product of a first reaction on the clean face: exchange of its Cl with the face's O–H.", "search": "Molecules were added one at a time, from 187 starts in all, which the potential PET-MAD (PET-MAD-S 1.6, learned from r²SCAN without spin), with D3(BJ) added, relaxed and ranked. In that search each took the lowest site that was left, and the earlier ones kept theirs, though DFT may have preferred other sites at each coverage. The best were also annealed from 450 K with a second learned potential. At each listed coverage DFT took a few steps from the best few of each search, and relaxed the lowest. A lower packing may exist.", "lower_forms": "In r²SCAN+rVV10, a start from the face's shape under a tert-butyl inhibitor found the cell with 2 molecules 0.54 eV lower. DFT relaxed each such form, in which molecules or protons have moved, and perhaps some of the face's own atoms and bonds. The energies below are the lowest forms', but the structures, their other properties and the run times are the first search's."}, "known_errors": ["This method's transition states missed our check against measurements: r²SCAN+rVV10 put 18 of 19, mostly of small molecules on silicon and metals, lower against the gas than experiments do, and was off by 0.38 eV on average (76% of their mean size, or 3.7 decades in a rate at 250 °C), and rev-vdW-DF2 by 0.30 eV (59%). A second check judged r²SCAN+rVV10's mean errors by pass marks that we fixed beforehand. Its measurements are mostly of small molecules, and its desorptions mostly of weakly bound ones, near 200 K. The 55 free-energy barriers to desorption from metals were 22% off, mostly too high, which passes, but is no better than guessing one value for all (rev-vdW-DF2 was 30% off, mostly too low, and misses). Without Au and Ag r²SCAN+rVV10's error is 32%, which would miss. The 31 on bare oxides and graphite were 18% off, which passes (rev-vdW-DF2 was 29% off, and misses). The 20 prefactors of desorption were 1.5 decades off, mostly too high, which only just passes, but is no better than guessing one value for all. The 16 free-energy barriers to a first reaction on metals were 26% off, mostly too low, which misses (rev-vdW-DF2 was 26% off, mostly too low, and misses). The 14 free-energy barriers to a layer's decomposition on metals were 51% off, mostly too high, which misses, and is no better than guessing one value for all (rev-vdW-DF2 was 50% off, and misses). The worst was four times too high, in a perfect layer that left its fragments no free site, and 3 more layers gave no value. The 10 chances that a precursor reacts at a collision were 4.2 decades off, too high in 8, which misses, and is no better than guessing one value for all (rev-vdW-DF2 was 4.0 decades off, too high in 8, and misses). About half of those references are our estimates from the dose that saturates a face, whereas the calculation is for its best site. The 12 chances that H₂ or CH₄ reacts at a collision with a metal were 1.6 decades off, too high in 12, which passes (rev-vdW-DF2 was 1.0 decades off, too high in 10, and passes). The 43 full layers' densities were 27% off, which misses. On metals the outcome was right for 42 of 43 molecules that react on heating, and 18 of 27 that leave whole, which misses. Another 5 of its slowest cases hadn't ended. No rate was checked for a precursor of Mo, Ru or Hf, on a native oxide, or for any precursor on a layer.", "Of 30 random early layers that were searched again, twice as hard and from another seed, 28 (nine on conductors) were compared in r²SCAN+rVV10, as the other two had since been given another form. The full layer's count changed in 10 (36%), by one molecule in seven and by two in three, so its density is rough. At the same coverage the mean energy of adding moved by 0.05 eV on average (4% of its mean size), either way. The first molecule's moved by over 0.1 eV in five, and by 0.69 eV (32%) at most.", "This is one patch of 1.5 nm² of one glass, whose sites differ from each other and from other patches'. It has strained small rings, and hollows about 5 Å deep. Its methyls are all on top, where a real low-k film also has them inside, and often pores.", "Every molecule takes one form, that of the first on the clean face, and counts only if it lies about as close to the face as that. Later reactions, such as further bonds to the face or cross-links, are left out, as are the barriers to adding each molecule. The cell holds a whole number of molecules, so the density comes in steps of 0.69 per nm². A real layer has disorder and gaps that so small a cell can't show.", "Energies are electronic ones, extrapolated to no smearing, with no zero-point, thermal or entropy terms and no spin–orbit coupling. They hold for this slab and coverage, and the slab's size wasn't varied for this case.", "These are calculated steps on ideal slabs, and no forecast of whether or where a film grows, even where the methods agree. A rule that we built on such steps called 22 of 50 published cases of selective deposition rightly (44%), where always saying “no selectivity” gets 25.", "The SiOCH slab may not be in its lowest form. "], "doubts": ["Some of these results are doubtful; see the notes after them."], "coverages": {"about": "An energy of adding is the equation's, for each molecule that was added since the row before, and is negative where that is favourable. Heights are those of each molecule's top atom above the clean face's four highest heavy atoms. The hidden share and the widest opening (a circle's diameter) are of the molecules' van der Waals spheres, seen from straight above. The spacing is the mean distance to the nearest molecule's foot. Charges are Bader's, for each molecule's largest fragment. All but the energies are r²SCAN+rVV10's.", "in_order": [{"molecules": 0, "per_nm2": 0.0, "protons_on_the_face": {"O–H": 2}, "dipole_e_Å": -0.13, "levels_from_the_vacuum_eV": {"highest_filled": -7.73, "lowest_empty": -1.43}}, {"molecules": 1, "per_nm2": 0.7, "is": "the full layer", "energy_of_adding_eV": {"r²SCAN+rVV10": -0.67, "rev-vdW-DF2": -0.62, "optB88-vdW": -0.88, "HSE06-D3(BJ)": -0.8, "ωB97M-V": -0.78}, "bonds_to_the_face": {"Si–O": {"for_each_molecule": 1.0, "mean_Å": 1.61}}, "heights_Å": [2.6], "spacing_Å": 12.0, "hidden_share": 0.27, "widest_opening_Å": 8.5, "charge_e": 0.85, "protons_on_the_face": {"O–H": 1}, "dipole_e_Å": -0.36, "levels_from_the_vacuum_eV": {"highest_filled": -7.74, "lowest_empty": -1.68}}, {"molecules": 2, "per_nm2": 1.4, "is": "one more than the full layer", "bonds_to_the_face": {"Si–O": {"for_each_molecule": 1.0, "mean_Å": 1.63}}, "heights_Å": [2.8, 4.6], "spacing_Å": 6.1, "hidden_share": 0.53, "widest_opening_Å": 5.5, "charge_e": 0.85, "dipole_e_Å": -0.24, "levels_from_the_vacuum_eV": {"highest_filled": -7.72, "lowest_empty": -1.56}}]}, "full_layer": {"criterion": "By our own criterion the layer is full once further molecules would each gain over 0.6 eV less than the first, on average. That includes 0.1 eV, as its first molecule lies deeper than in the separate calculation on the clean face. The rest is the least limit that we use.", "molecules": 1, "per_nm2": 0.7, "count_by_each_method_among_the_listed_coverages": {"r²SCAN+rVV10": 1, "rev-vdW-DF2": 1, "optB88-vdW": 1, "HSE06-D3(BJ)": 1, "ωB97M-V": 1}}, "values": [{"quantity": "the energy of adding the first molecule", "eV": {"r²SCAN+rVV10": -0.67, "rev-vdW-DF2": -0.62, "optB88-vdW": -0.88, "HSE06-D3(BJ)": -0.8, "ωB97M-V": -0.78}, "agreement": "The slab's 5 methods with dispersion agree on the sign, and span 0.26 eV, or 39% of r²SCAN+rVV10's value."}], "structure": {"about": "The full layer as r²SCAN+rVV10 relaxed it, in Å, without the hydrogens on carbon. The vacuum lies along +z.", "cell_in_the_plane": [[12.05, 0.0], [-0.18, 12.04]], "molecules": ["Si 12.27 0.55 16.96; C 15.53 2.69 15.39; C 14.12 2.39 15.88; C 13.98 0.95 16.41; Cl 11.75 1.66 18.60; Cl 12.09 -1.43 17.42"], "atoms_of_the_face_that_they_are_bonded_to": "O 11.20 0.91 15.80"}, "notes_on_the_results": {"doubts": ["By r²SCAN+rVV10 this form wouldn't be taken up in 100 s at 100 Pa and then stay for a second, between 100 and 300 °C, so the layer may not form.", "The layer that we call full hides 27% of the face, not counting the face's own groups, and has an opening 8.5 Å wide. Molecules in another form might fill that."]}, "run_times": ["search for a layer's packing with the learned potential PET-MAD and D3(BJ), 3 runs (122 to 148 atoms): 2 to 487 s each on 32 vCPUs (AMD EPYC).", "r²SCAN+rVV10 relaxation, with the learned potential PET-MAD choosing the steps, 2 runs (109 atoms): 17 to 82 s each on 16 vCPUs (AMD EPYC).", "r²SCAN+rVV10 single point, with a search for lower electronic states, 4 runs (109 to 133 atoms): 57 to 84 s each on 16 vCPUs (AMD EPYC).", "anneals by molecular dynamics, and relaxations with a learned potential, and not DFT, 2 runs (121 to 133 atoms): 146 to 151 s each on one shared H100.", "r²SCAN+rVV10 start of a relaxation, with the learned potential PET-MAD choosing the steps, 10 runs (121 to 133 atoms): 40 to 77 s each on 16 vCPUs (AMD EPYC).", "r²SCAN+rVV10 relaxation of a molecule in the DFT code, with the learned potential PET-MAD choosing the steps, 2 runs (2 to 14 atoms): 20 to 35 s each on 8 vCPUs (Intel Xeon).", "r²SCAN+rVV10 single point of a molecule in the DFT code, with a search for lower electronic states, 2 runs (2 to 14 atoms): 29 to 42 s each on 8 vCPUs (AMD EPYC, Intel Xeon).", "rev-vdW-DF2 single point, with a search for lower electronic states, 4 runs (109 to 133 atoms): 33 to 61 s each on 16 vCPUs (AMD EPYC, Intel Xeon).", "optB88-vdW single point, with a search for lower electronic states, 4 runs (109 to 133 atoms): 44 to 70 s each on 16 vCPUs (AMD EPYC).", "HSE06-D3(BJ) single point, with a search for lower electronic states, 4 runs (109 to 133 atoms): 12 to 16 s each on one H200.", "ωB97M-V single point, with a search for lower electronic states, 4 runs (109 to 133 atoms): 24 to 31 s each on one H200.", "rev-vdW-DF2 single point of a molecule in the DFT code, with a search for lower electronic states, 2 runs (2 to 14 atoms): 20 to 29 s each on 8 vCPUs (Intel Xeon).", "optB88-vdW single point of a molecule in the DFT code, with a search for lower electronic states, 2 runs (2 to 14 atoms): 19 to 32 s each on 8 vCPUs (Intel Xeon).", "HSE06-D3(BJ) single point of a molecule in the DFT code, with a search for lower electronic states, 2 runs (2 to 14 atoms): 17 to 51 s each on 8 vCPUs (Intel Xeon).", "ωB97M-V single point of a molecule in the DFT code, with a search for lower electronic states, 2 runs (2 to 14 atoms): 38 to 207 s each on 8 vCPUs (Intel Xeon)."]}